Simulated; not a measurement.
{"formula": "BiGaTeO6", "space_group": "P312", "property": "Seebeck coefficient against doping and temperature", "of": {"carriers": "electrons"}, "method": {"name": "Boltzmann equation at a constant relaxation time, on HSE06's bands with spin–orbit coupling, as our own script fitted them to its levels and r²SCAN's", "program": "The DFT code and BoltzTraP2 26.3.1"}, "notes": ["BoltzTraP2 interpolated the bands from 149 k-points that symmetry leaves distinct, and misses further points near the edges by about 1 meV.", "Each mass is that of one parabolic band with as many electrons and the same conductivity or Seebeck coefficient.", "The values without an axis are for grains of all orientations side by side.", "While one sign of carrier conducts, the coefficient depends on how the relaxation time changes with energy, and not on its length. The second set of values has scattering in proportion to the density of states, which in doped crystals missed measurements by more, nearly always falling short, and sometimes had the wrong sign.", "Doping only moves the Fermi level in the static crystal's bands, which is crude at 10²¹ per cm³. Phonon drag and polarons are left out, and whether the crystal can be so doped or so heated isn't calculated.", "The remaining notes are on the crystal's structure and ground state.", "With spin–orbit coupling a gap in r²SCAN is usually too narrow, so it needn't be nearer the real one than the gap without."], "caution": "Some of these results are doubtful; see the notes after them.", "values": {"net_doping_per_cm3": [1e+18, 1e+19, 1e+20, 1e+21], "seebeck_coefficient_microvolt_per_K": {"300 K": [-441, -250, -106, -35], "600 K": [-556, -360, -184, -66], "900 K": [-624, -427, -239, -94]}, "seebeck_coefficient_with_scattering_by_density_of_states_microvolt_per_K": {"300 K": [-377, -187, -51, -2], "600 K": [-474, -279, -110, -17], "900 K": [-537, -340, -158, -35]}, "seebeck_coefficient_by_axis_microvolt_per_K": {"a": {"300 K": [-440, -249, -106, -32], "600 K": [-554, -359, -182, -62], "900 K": [-621, -424, -236, -88]}, "c": {"300 K": [-442, -251, -107, -39], "600 K": [-558, -362, -186, -73], "900 K": [-629, -432, -245, -102]}}, "conductivity_over_relaxation_time_1e18_per_ohm_m_s": {"300 K": [0.044, 0.44, 4.1, 32], "600 K": [0.041, 0.41, 3.9, 31], "900 K": [0.038, 0.38, 3.7, 29]}, "conductivity_over_relaxation_time_by_axis_1e18_per_ohm_m_s": {"a": {"300 K": [0.042, 0.42, 3.9, 29], "600 K": [0.039, 0.39, 3.7, 28], "900 K": [0.035, 0.35, 3.4, 26]}, "c": {"300 K": [0.049, 0.49, 4.6, 38], "600 K": [0.046, 0.46, 4.4, 37], "900 K": [0.043, 0.43, 4.2, 35]}}, "fermi_level_above_the_conduction_band_bottom_eV": {"300 K": [-0.06, 0.0, 0.11, 0.36], "600 K": [-0.19, -0.07, 0.08, 0.35], "900 K": [-0.35, -0.17, 0.03, 0.33]}, "conductivity_mass_in_electron_masses": {"300 K": [0.64, 0.64, 0.68, 0.88], "600 K": [0.69, 0.69, 0.72, 0.91], "900 K": [0.75, 0.75, 0.77, 0.96]}, "seebeck_mass_in_electron_masses": {"300 K": [0.67, 0.68, 0.83, 1.2], "600 K": [0.81, 0.82, 0.9, 1.1], "900 K": [0.92, 0.92, 0.96, 1.1]}, "highest_power_factor_over_relaxation_time_1e10_W_per_m_K2_s": {"300 K": 4.8, "600 K": 15, "900 K": 28}, "doping_at_that_power_factor_per_cm3": {"300 K": 2e+20, "600 K": 3e+20, "900 K": 5e+20}, "seebeck_coefficient_at_that_power_factor_microvolt_per_K": {"300 K": -85, "600 K": -111, "900 K": -131}, "with_a_coefficient_of_at_least_100_microvolt_per_K": {"highest_power_factor_over_relaxation_time_1e10_W_per_m_K2_s": {"300 K": 4.8}, "doping_at_that_power_factor_per_cm3": {"300 K": 1e+20}, "seebeck_coefficient_at_that_power_factor_microvolt_per_K": {"300 K": -101}}, "gap_of_these_bands_eV": 2.98}, "structure": {"cell": {"a": 5.163, "c": 5.01}, "sites": [["Bi", "1a", 0, 0, 0], ["Ga", "1d", "1/3", "2/3", 0.5], ["Te", "1f", "2/3", "1/3", 0.5], ["O", "6l", 0.3741, 0.0073, 0.2854]], "relaxed_in": "r²SCAN", "starting_structure": "a calculated one from the Open Quantum Materials Database"}, "ground_state": {"method": "r²SCAN", "program": "dft", "energy_above_hull_meV_per_atom": 0, "magnetic_order": "none"}, "notes_on_the_results": {"notes": ["The bands are r²SCAN's, corrected by a fit to HSE06's own levels at 43 k-points. Near the edges the fit misses a point that is left out of it by about 2 meV, on average.", "The bands have a gap of 2.98 eV, against a gap of 2.37 eV in r²SCAN with spin–orbit coupling.", "Within 0.3 eV of their bottom, the conduction bands have minima at a point near k = (0.33, 0.33, 0.22) (2 valleys, with one spin) and at A (one valley, 0.10 eV higher). Here k is in the reciprocal axes of the conventional cell. Valleys with a barrier of under 15 meV between them count as one. Where the coupling parts the spins, a valley that is named for a point may lie beside it.", "The highest power factor is sought among the dopings of 10¹⁷ to 10²¹ per cm³ that give the coefficient the carriers' own sign, and leave the Fermi level within 0.5 eV of the gap. At 300 K its coefficient is under 100 μV/K in size, so the carriers' own conduction of heat would leave a poor thermoelectric.", "The remaining notes are on the crystal's structure and ground state.", "Without spin–orbit coupling, a wide gap in r²SCAN of an oxide of Bi is typically within about 10% of the measured edge of absorption."], "on_the_method": {"known_error": "In our only tests with gaps over 1 eV in r²SCAN, on three oxides and TiCoSb, whose gaps reach 2.2 eV, it fell short of all 14 measured coefficients, typically by a third."}}, "run_times": {"this_property": ["r²SCAN+SOC single point with band energies, 2 runs (9 atoms, 96 k-points): 14 s (bands at 52 k-points) and 22 s (bands at 112 k-points) on 16 vCPUs (AMD EPYC).", "r²SCAN+SOC single point with band energies, 4 runs (9 atoms, 96 k-points): from 18 s (bands at 4 k-points) to 23 s (bands at 18 k-points) on 4 vCPUs (AMD EPYC), summing to 83 s.", "Gaussian-process model of a hybrid's correction to the bands, 3 runs: 1 s each on 4 vCPUs, summing to 3 s.", "HSE06+SOC single point with band energies, 2 runs (9 atoms, 4×4×4 k-mesh, light settings): 96 s (bands at 18 k-points) and 96 s (bands at 12 k-points) on 16 vCPUs (AMD EPYC).", "BoltzTraP2, band interpolation and Boltzmann transport (9 atoms, 6 bands, 149 irreducible k-points): 6 s on 4 vCPUs (Intel Xeon).", "BoltzTraP2, band interpolation and search for valleys (9 atoms, 6 bands, 149 irreducible k-points): 3 s on 4 vCPUs (Intel Xeon).", "Together these used 67 vCPU-minutes."]}}